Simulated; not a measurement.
{"formula": "Y2Ni3IrSi4", "space_group": "P-4m2", "property": "Mössbauer parameters", "of": {"nucleus": "193Ir"}, "method": {"name": "r²SCAN", "program": "dft", "known_error": "These runs use's own PAW data, which differ from the ground state's."}, "notes": ["Spin–orbit coupling is left out, which can move the gradients at and beside Ir. In our tests it moved some heavy elements' by next to nothing, and Bi's in Bi₂Se₃ by over half."], "structure": {"cell": {"a": 3.931, "c": 9.707}, "sites": [["Y", "2g", 0, 0.5, 0.259], ["Ni", "1a", 0, 0, 0], ["Ni", "2g", 0, 0.5, 0.6237], ["Ir", "1b", 0.5, 0.5, 0], ["Si", "1c", 0.5, 0.5, 0.5], ["Si", "1d", 0, 0, 0.5], ["Si", "2g", 0, 0.5, 0.8611]], "relaxed_in": "r²SCAN", "starting_structure": "a calculated one from the Alexandria database"}, "values": {"sites": {"Ir": {"isomer_shift_mm_per_s": 0.46, "quadrupole_splitting_mm_per_s": -1.75, "Vzz_1e21_V_per_m2": -11.3, "asymmetry": 0, "Vzz_axis": "along c"}}}, "ground_state": {"method": "r²SCAN", "program": "dft", "energy_above_hull_meV_per_atom": 0, "magnetic_order": "none"}, "notes_on_the_results": {"notes": ["The parameters are for atoms at rest. Velocities are for the γ ray of 73 keV. The splitting has the sign of eQVzz, for the ground level's tabulated quadrupole moment Q of +751 mb (Stone, IAEA, INDC(NDS)-0833, 2021).", "By Löwdin's projections in the DFT code, Ir's d orbitals hold 8.10 electrons, and dxy + dx²−y² − (dxz + dyz)/2 − dz² is −0.06, with z along the axis of Vzz. These counts move charge from anions to cations, so they compare only between sites with like neighbours, and to about 0.03 electron. A positive imbalance makes Vzz more positive, but uneven p orbitals, which aren't counted, often outweigh it.", "The isomer shift is against Ir metal, from the density at the nucleus by a straight line that is fitted to the measured shifts of 7 sites. So few sites make the known error itself unsure, and five of them are complex ions, which we calculated in salts of our own choice."]}, "run_times": {"this_property": ["r²SCAN single point with electric field gradients (10 atoms, 2,700 k-points): 89 s on 4 vCPUs (Intel Xeon).", "r²SCAN single point with electric field gradients on a coarser k-mesh as a check (10 atoms, 1,280 k-points): 75 s on 4 vCPUs (Intel Xeon).", "r²SCAN single point (10 atoms, 588 k-points): 37 s on 4 vCPUs (AMD EPYC).", "Together these used 13 vCPU-minutes."]}}